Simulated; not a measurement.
{"formula": "NaRhGeO4", "space_group": "Imma", "property": "relaxed structure and formation energy", "method": {"name": "r²SCAN", "program": "dft", "known_error": "On oxides and halides in our tests, it missed measured formation enthalpies by 0.07 eV per atom and volumes by 1% on average. Its competing phases and elements may have used any of our builds. Put on one zero, their energies agreed within 0.13 meV per atom in nine of ten, but about one magnetic run in fifty ended in another state."}, "notes": ["A learned potential took the relaxation's first steps, and DFT finished it. No distortion of lower symmetry was looked for, except any that an order of spins or orbitals brings, so the crystal may be unstable against one.", "The hull is built from a list of measured and predicted phases of these elements, in the same method. Most of those were relaxed by a learned potential and then loosely by DFT, which in a few left the potential's cell as it was.", "In our tests the cohesive energies of 22 transition metals missed by 0.4 eV per atom on average, and a compound carries its elements' errors in proportion.", "A label such as O1 counts that element's sites, in the structure's order.", "The formation energy is relative to bcc Na, fcc Rh, diamond Ge and O₂ molecules.", "Our list of phases has no other structure of this formula, so none was compared.", "In our tests on compounds of Rh, Ir, Pd, Pt or Au with oxygen or a halogen, the gap in r²SCAN was typically 30 to 50% narrower than HSE06's, which may itself be too wide."], "values": {"formation_energy_eV_per_atom": -1.577, "energy_above_hull_meV_per_atom": 0, "cohesive_energy_eV_per_atom": 4.69, "band_gap_eV": 1.92, "gap_is_direct": false, "least_direct_gap_eV": 2.14, "density_g_per_cm3": 5.53, "volume_Å3_per_atom": 11.26, "magnetic_order": "none", "dimensions_of_bonding": 3, "is_polar": false, "nearest_neighbours_Å": {"Ge–O": 1.88, "Rh–O": 2.06, "Na–O": 2.16}, "neighbours": {"Na": "4 O at 2.16 Å [NaO₄ tetrahedron, angles 97 to 122°]", "Rh": "6 O (4 at 2.06 and 2 at 2.07 Å) [RhO₆ octahedron, angles 76 to 104°]", "Ge": "6 O (2 at 1.88 and 4 at 1.94 Å) [GeO₆ octahedron, angles 82 to 98°]", "O1": "2 Ge at 1.94 Å, 1 Rh at 2.07 Å and 1 Na at 2.16 Å", "O2": "1 Ge at 1.88 Å, 2 Rh at 2.06 Å and 1 Na at 2.16 Å"}, "shortest_distances_of_other_pairs_Å": {"Ge–Ge": 2.92, "Rh–Ge": 3.03, "Rh–Rh": 3.16, "Na–Rh": 3.48, "Na–Na": 3.5, "Na–Ge": 3.61}, "lowest_mixture_of_other_formulas": [{"formula": "Na2Rh2GeO6", "space_group": "C2/m", "share_of_atoms": 0.561, "formation_energy_eV_per_atom": -1.505, "structure_is_from": "Alexandria"}, {"formula": "Na4Ge9O20", "space_group": "I4_1/a", "share_of_atoms": 0.337, "formation_energy_eV_per_atom": -1.894, "structure_is_from": "the Materials Project"}, {"formula": "Rh2O3", "space_group": "Pbcn", "share_of_atoms": 0.102, "formation_energy_eV_per_atom": -0.894, "structure_is_from": "the Materials Project"}], "energy_above_that_mixture_meV_per_atom": -3}, "structure": {"cell": {"a": 5.838, "b": 6.327, "c": 8.532}, "sites": [["Na", "4e", 0, 0.25, 0.6368], ["Rh", "4a", 0, 0, 0], ["Ge", "4c", 0.25, 0.25, 0.25], ["O", "8h", 0, 0.0482, 0.2401], ["O", "8i", 0.222, 0.25, 0.03]], "relaxed_in": "r²SCAN", "before_relaxation": {"source": "a calculated one from the Alexandria database", "space_group": "Imma", "cell": {"a": 5.942, "b": 6.418, "c": 8.655}, "sites": [["Na", "4e", 0, 0.25, 0.6359], ["Rh", "4a", 0, 0, 0], ["Ge", "4c", 0.25, 0.25, 0.25], ["O", "8h", 0, 0.0473, 0.2397], ["O", "8i", 0.22, 0.25, 0.0289]]}}, "notes_on_the_results": {"notes": ["Through its 4 O, Na shares corners with 6 Rh and 6 Ge. Through its 6 O, Rh shares edges with 2 Rh and 4 Ge, and corners with 6 Na. Through its 6 O, Ge shares edges with 4 Rh and 2 Ge, and corners with 6 Na.", "The relaxed crystal is itself among the listed phases, one from Alexandria.", "No moments survive from a start with parallel spins.", "The band gap is indirect, from a point near k = (0.57, 0.39, 0.03) to the zone-boundary point k = (0, 0, 1). The least direct gap lies at the zone-boundary point k = (0, 0, 1). Here k is in the reciprocal axes of the conventional cell."]}, "run_times": {"relaxation_and_ground_state": ["The learned potential PET-MAD, first guess at the structure, which DFT may not use (14 atoms): 9 s on 4 vCPUs (Intel Xeon).", "r²SCAN single point, 2 runs (14 atoms): 23 s (288 k-points) and 26 s (4×4×4 k-mesh, spin-polarised) on 4 vCPUs (Intel Xeon).", "r²SCAN relaxation (14 atoms, 4×4×4 k-mesh, 6 steps): 17 s on 4 vCPUs (Intel Xeon).", "r²SCAN single point with band energies, 3 runs (14 atoms, 4×4×4 k-mesh): from 10 s (bands at 26 k-points) to 34 s (bands at 93 k-points) on 4 vCPUs (Intel Xeon), summing to 58 s.", "Together these used 8.9 vCPU-minutes."]}}